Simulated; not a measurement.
{"formula": "ZnO", "space_group": "Fm-3m", "property": "surface energy and band edges", "of": {"face": "(3 1 1)", "termination": "half a plane of O, with Zn at 0.64 Å beneath it as cut"}, "method": {"name": "r²SCAN on a slab, with HSE06 for the band edges that are marked so", "program": "dft", "known_error": "In our tests on ten faces, ionisation energies were on average 0.4 eV off in HSE06 and 0.8 in r²SCAN, and up to 1.1 and 1.7 too low (MgO), and seven faces' affinities 0.3 and 0.4 eV off on average, and up to 0.9 and 1.2; the surface energy is untested."}, "notes": ["The cut leaves half of one plane on each side, and a face that ends in a whole plane can have very different values.", "The cut breaks 33.1 Zn–O (2.13 Å) bonds per nm², for the two new faces together.", "The slab is bare and stoichiometric. A learned potential (PET-OMat) chose its cut and starting positions, from which r²SCAN relaxed it, with its middle held. A reconstruction may have been missed.", "The remaining notes are on the crystal's structure and ground state.", "A real form can lie above another if it is made at high pressure or temperature. DFT can also misrank two forms, as r²SCAN puts rutile above anatase, and hcp Co above bcc.", "The gap of an oxide of Zn, Cd, In or tetravalent Sn in r²SCAN is often half the real one."], "caution": "The crystal's structure or ground state is in some doubt; see the notes after the results.", "values": {"surface_energy_J_per_m2": 1.18, "ionisation_energy_eV": 5.96, "electron_affinity_eV": 4.39, "ionisation_energy_hse06_eV": 6.73, "electron_affinity_hse06_eV": 3.98, "gap_at_face_eV": 1.57, "tensile_surface_stress_averaged_over_directions_N_per_m": 0.9, "outer_atoms_move_out_from_slab_middle_A": {"O": -0.02}}, "measured": ["Measured on ZnO (P63mc): electron affinity 4.17 eV.", "Measured on ZnO (P63mc): electron affinity 4.5 eV.", "Measured on ZnO (P63mc): electron affinity 4.2 eV (approximate value).", "Measured on ZnO (P63mc): ionisation energy 7.92 eV.", "Measured on ZnO (P63mc): ionisation energy 7.4 eV.", "Measured on ZnO (P63mc): ionisation energy 7.82 eV (photothreshold)."], "structure": {"cell": {"a": 4.267}, "sites": [["Zn", "4a", 0, 0, 0], ["O", "4b", 0.5, 0.5, 0.5]], "relaxed_in": "r²SCAN", "starting_structure": "a calculated one from the Materials Project", "slab": {"atoms": 64, "thickness_A": 20.6, "surface_cell": {"a": 5.23, "b": 6.04, "gamma": 73.2}}}, "ground_state": {"method": "r²SCAN", "program": "dft", "energy_above_hull_meV_per_atom": 103, "magnetic_order": "none"}, "notes_on_the_results": {"notes": ["The remaining notes are on the crystal's structure and ground state.", "The crystal lies 103 meV per atom above another structure of this formula, a measured one (COD 2300450) in space group P6_3mc."]}, "run_times": {"this_property": ["The learned potential PET-OMat, first guess at the structure, which DFT may not use (2 atoms): 10 s on 4 vCPUs (AMD EPYC).", "The learned potential PET-OMat, screening and relaxations of candidate slabs, 3 runs (at most 128 atoms): from 38 s (1 face) to 1.9 min (7 faces) on 16 vCPUs (AMD EPYC), summing to 3.8 min.", "r²SCAN relaxation in a fixed cell, 2 runs (36 k-points, cell with vacuum): 8 s (14 atoms, 4 steps) and 13 s (20 atoms, 2 steps) on 4 vCPUs (AMD EPYC).", "r²SCAN relaxation in a fixed cell, 6 runs (cell with vacuum): from 9 s (30 atoms, 16 k-points, 4 steps) to 39 s (84 atoms, 8 k-points, 5 steps) on 16 vCPUs (AMD EPYC), summing to 2.4 min.", "r²SCAN single point, 11 runs: from 5 s (2 atoms, 588 k-points) to 31 s (60 atoms, 6 k-points, cell with vacuum) on 4 vCPUs (AMD EPYC), summing to 2.3 min.", "r²SCAN single point, 5 runs (cell with vacuum): from 13 s (48 atoms, 16 k-points) to 28 s (84 atoms, 15 k-points) on 16 vCPUs (AMD EPYC), summing to 97 s.", "r²SCAN single point with band energies, 3 runs: from 4 s (2 atoms, 432 k-points, bands at 1 k-point) to 17 s (20 atoms, 49 k-points, bands at 28 k-points, cell with vacuum) on 4 vCPUs (AMD EPYC), summing to 25 s.", "r²SCAN single point with band energies, 3 runs (cell with vacuum): from 29 s (42 atoms, 25 k-points, bands at 43 k-points) to 55 s (84 atoms, 15 k-points, bands at 21 k-points) on 16 vCPUs (AMD EPYC), summing to 2.2 min.", "HSE06 single point with band energies (2 atoms, 432 k-points, bands at 1 k-point): 6 s on 16 vCPUs (AMD EPYC).", "HSE06 single point, 4 runs (cell with vacuum): from 17 s (14 atoms, 16 k-points) to 9.7 min (60 atoms, 6 k-points) on 16 vCPUs (AMD EPYC), summing to 20 min.", "Together these used 8.2 vCPU-hours.", "These runs were for 4 cuts of its faces together."]}}